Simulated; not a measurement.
{"formula": "SrCuZnF6", "space_group": "C2", "property": "effective masses", "method": {"name": "r²SCAN without spin–orbit coupling or phonons, as the bare bands' conductivity masses, averaged over each edge's carriers at 300 K", "program": "The DFT code and BoltzTraP2 26.3.1", "known_error": "We have no test on magnets or on bands as narrow as its electrons' and holes', whose masses depend strongly on the functional, and whose real carriers often hop as small polarons."}, "notes": ["A carrier's mass is the harmonic mean over directions.", "The distance to the next band is the least at one k-point, among the states within 0.1 eV of the edge.", "A density-of-states mass is that of one band with both spins which would hold as many carriers.", "The moments are held in their order, which a real crystal may have lost at 300 K. Another order, even of nearly the same energy, can halve or double a heavy mass.", "Values are capped at 50 mₑ. A heavier mass is only rough, and the interpolation's noise can make it far too light.", "Coordinates of k are in the reciprocal axes of the conventional cell.", "The remaining notes are on the crystal's structure and ground state.", "r²SCAN can choose the wrong magnetic order, or give one to a crystal that really has none."], "caution": "Some of these results are doubtful; see the notes after them.", "structure": {"cell": {"a": 11.26, "b": 8.674, "c": 5.538, "beta": 114.4}, "sites": [["Sr", "2a", 0, 0, 0], ["Sr", "2b", 0, 0.3994, 0.5], ["Cu", "4c", 0.2395, 0.6207, 0.1924], ["Zn", "4c", 0.2361, 0.7789, 0.6859], ["F", "4c", 0.1216, 0.1708, 0.3731], ["F", "4c", 0.1407, 0.946, 0.7758], ["F", "4c", 0.1419, 0.6079, 0.7591], ["F", "4c", 0.1428, 0.4715, 0.2769], ["F", "4c", 0.1479, 0.2478, 0.9003], ["F", "4c", 0.1503, 0.7943, 0.2823]], "relaxed_in": "r²SCAN", "starting_structure": "a calculated one from the Alexandria database"}, "values": {"electron_mass_mₑ": 32, "electron_masses_by_direction_mₑ": {"at 17° from a": 18, "along b": 37, "at 17° from the normal to the ab plane": "over 50"}, "electron_density_of_states_mass_mₑ": 10, "effective_density_of_conduction_states_at_300_K_per_cm3": 8.4e+20, "conduction_bottom_at": "Γ", "distance_to_the_next_conduction_band_of_its_spin_eV": 0.0, "distance_to_the_conduction_bottom_of_the_other_spin_eV": 2.66, "hole_mass_mₑ": "over 50", "hole_masses_by_direction_mₑ": {"at 2° from c": 48, "at 2° from the normal to the bc plane": "over 50", "along b": "over 50"}, "hole_density_of_states_mass_mₑ": 22, "effective_density_of_valence_states_at_300_K_per_cm3": 2.6e+21, "valence_top_at": "zone-boundary point k = (1, 0, 0)", "distance_to_the_next_valence_band_of_its_spin_eV": 0.0, "distance_to_the_valence_top_of_the_other_spin_eV": 0.74}, "ground_state": {"method": "r²SCAN", "program": "dft", "energy_above_hull_meV_per_atom": 33, "magnetic_order": "ferromagnetic", "kind_of_order_is_decided_in_this_method": false}, "notes_on_the_results": {"notes": ["Electrons, whose edge lies at Γ: 17.5 mₑ at 17° from a, 37.1 along b and 94 at 17° from the normal to the ab plane, with a harmonic mean of 31.7. Their density-of-states mass, that of one band with both spins which would hold as many carriers as all their valleys do, is 10.4 mₑ. At the edge's own wavevector, the next band of its spin lies 0.09 eV higher. Among the states within 0.1 eV of the edge, that vertical distance falls to zero. The other spin's edge lies about 2.66 eV higher.", "Holes, whose edge lies at the zone-boundary point k = (1, 0, 0): 47.5 mₑ at 2° from c, 190 at 2° from the normal to the bc plane and 370 along b, with a harmonic mean of 100. Their density-of-states mass, that of one band with both spins which would hold as many carriers as all their valleys do, is 22.1 mₑ. At the edge's own wavevector, the next band of its spin lies 0.03 eV lower. Among the states within 0.1 eV of the edge, that vertical distance falls to zero. The other spin's edge lies about 0.74 eV lower.", "HSE06 puts the valence top at zone-boundary point k = (0.5, 0.5, 0), so the holes' masses may differ from these.", "The gap of these bands, 1.41 eV, is well under HSE06's, 4.76, but HSE06 can overstate the gaps of such compounds, so either may be the nearer.", "The remaining notes are on the crystal's structure and ground state.", "The crystal's relaxation began in space group P312 with 9 atoms in the primitive cell, and didn't keep that symmetry.", "The magnetic order is undecided, since the lowest states are too close to rank with confidence.", "Without a U, the gap in r²SCAN of a compound with moments on an open d shell can be several times too narrow."]}, "run_times": {"this_property": ["r²SCAN single point with band energies, 5 runs (18 atoms, 175 k-points, spin-polarised): from 25 s (bands at 1 k-point) to 98 s (bands at 320 k-points) on 16 vCPUs (AMD EPYC), summing to 4.4 min.", "BoltzTraP2, band interpolation and Boltzmann transport (18 atoms, 4 bands, 78 irreducible k-points): 3 s on 4 vCPUs (AMD EPYC).", "Together these used 70 vCPU-minutes."]}}